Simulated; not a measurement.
{"series": "Core levels after a step on several surfaces: SiCl₄ binds at X–H and loses Cl as HCl", "what_changes": "the surface", "about": "These values are gathered from the members' own records, and the series may have further members that aren't given here. A pair of members is compared in the methods that have both. The methods disagree on it if two put it in opposite orders, each by more than any stated margin, and it's otherwise too close to tell if one is within that margin. Signs are counted likewise. A percentage is null where the mean size is within the margin. Agreement between methods doesn't show that they're right.", "quantities": [{"quantity": "Si 2p3/2 binding energy from the clean face's vacuum level, in eV", "methods_and_checks": ["Plane-wave PAW DFT in VASP 6.6.1, as the difference of total energies with and without a core hole, corrected on a surface for the hole's periodic images. Each functional takes the same structure, which r²SCAN+rVV10 in our DFT code relaxed, mostly from a learned potential's proposal. Each element's binding energies are tied to one measured line, so the functionals' agreement on their size shows little, and it's their changes between members that test them. The runs have a frozen core, and on our test molecules r²SCAN's 2p shifts of Al, Si, P and S were on average 6 to 7% larger than all-electron PySCF's, by up to 0.6 eV, and some metals' were off by as large a share or more. A small shift whose initial- and final-state parts nearly cancel can be off by a larger one. A member with unlike atoms of an element gives the sort that its note names. Unless the quantity names an element, that atom can be of another element from one member to the next, as the one that binds comes first. Outside metals each face has its own zero, its vacuum level, so a change of binding energy between faces includes that of their potentials, and spectra wouldn't show it as it stands. Members can differ in their site and coverage, and their own records have the known errors."], "members": [{"member": "AlN(10-10), with one NH₂ on each top Al and one H on each top N", "note": "2p3/2 of Si in Cl3Si, bonded to 3 Cl, and to 2 N of the surface; its sort is unchecked against measurements", "r²SCAN": 106.38, "HSE06": 106.46, "PBEsol": 106.15}, {"member": "Ge(100)-(2×1), with one H on each dimer atom", "note": "2p3/2 of Si in Cl3Si, bonded to 3 Cl, and to Ge of the surface; its sort is unchecked against measurements", "r²SCAN": 106.96, "HSE06": 107.04, "PBEsol": 106.79}, {"member": "Ge(100)-(2×1), with one OH and one H on each dimer, and every OH on the same side of the row", "note": "2p3/2 of Si in Cl3Si, bonded to 3 Cl, and to O of the surface; its sort is unchecked against measurements", "r²SCAN": 108.14, "HSE06": 108.23, "PBEsol": 107.87}, {"member": "Si(100)-(2×1), with one H on each dimer atom", "note": "2p3/2 of Si in Cl3Si, bonded to 3 Cl, and to Si of the surface; its sort is unchecked against measurements", "r²SCAN": 107.01, "HSE06": 107.09, "PBEsol": 106.85}, {"member": "Si₀.₅Ge₀.₅(100)-(2×1), with one H on each dimer atom", "note": "2p3/2 of Si in Cl3Si, bonded to 3 Cl, and to Si of the surface; its sort is unchecked against measurements", "r²SCAN": 106.96, "HSE06": 107.05, "PBEsol": 106.8}, {"member": "hydroxylated anatase TiO₂(001), with 4.7 terminal OH per nm²", "note": "2p3/2 of Si in Cl3Si, bonded to 3 Cl, and to O of the surface; its sort is unchecked against measurements", "r²SCAN": 108.75, "HSE06": 108.86, "PBEsol": 108.51}, {"member": "hydroxylated monoclinic HfO₂(-111), with 2.3 terminal OH and 2.3 bridging OH per nm²", "note": "2p3/2 of Si in Cl3Si, bonded to 3 Cl, and to 2 O of the surface; its sort is unchecked against measurements", "r²SCAN": 107.69, "HSE06": 107.79, "PBEsol": 107.46}, {"member": "hydroxylated monoclinic ZrO₂(-111), with 4.5 bridging OH per nm²", "note": "2p3/2 of Si in Cl3Si, bonded to 3 Cl, and to O of the surface; its own record has a doubt; its sort is unchecked against measurements", "r²SCAN": 108.01, "HSE06": 108.1, "PBEsol": 107.78}, {"member": "hydroxylated wurtzite ZnO(10-10), with 3.0 terminal OH, 3.0 bridging OH and 3.0 H₂O per nm²", "note": "2p3/2 of Si in Cl3Si, bonded to 3 Cl, and to O of the surface; its own record has a doubt; its sort is unchecked against measurements", "r²SCAN": 107.85, "HSE06": 108.0, "PBEsol": 107.57}, {"member": "hydroxylated α-Al₂O₃(0001), with 15.3 bridging OH per nm²", "note": "2p3/2 of Si in Cl3Si, bonded to 3 Cl, and to O of the surface; its sort is unchecked against measurements", "r²SCAN": 107.77, "HSE06": 107.83, "PBEsol": 107.55}, {"member": "β-Si₃N₄(0001) with 6.0 NH₂ and 6.0 NH per nm²", "note": "2p3/2 of Si in Cl3Si, bonded to 3 Cl, and to N of the surface; its sort is unchecked against measurements", "r²SCAN": 107.38, "HSE06": 107.46, "PBEsol": 107.15}], "agreement": {"margin": 0.1, "all methods": {"on_each_member's_sign": {"agree": 11, "disagree": 0}, "on_each_pair's_order": {"agree": 48, "disagree": 0, "too_close_to_tell": 7}}, "HSE06 against r²SCAN": {"on_each_member's_sign": {"agree": 11, "disagree": 0}, "on_each_pair's_order": {"agree": 49, "disagree": 0, "too_close_to_tell": 6}, "mean_difference": 0.0918, "mean_absolute_difference_as_percent_of_the_mean_size": 0.1, "mean_absolute_difference_in_changes_between_members_as_percent_of_their_mean_size": 3.0}, "PBEsol against r²SCAN": {"on_each_member's_sign": {"agree": 11, "disagree": 0}, "on_each_pair's_order": {"agree": 49, "disagree": 0, "too_close_to_tell": 6}, "mean_difference": -0.22, "mean_absolute_difference_as_percent_of_the_mean_size": 0.2, "mean_absolute_difference_in_changes_between_members_as_percent_of_their_mean_size": 5.8}}}, {"quantity": "Cl 2p3/2 binding energy from the clean face's vacuum level, in eV", "methods_and_checks": ["Plane-wave PAW DFT in VASP 6.6.1, as the difference of total energies with and without a core hole, corrected on a surface for the hole's periodic images. Each functional takes the same structure, which r²SCAN+rVV10 in our DFT code relaxed, mostly from a learned potential's proposal. Each element's binding energies are tied to one measured line, so the functionals' agreement on their size shows little, and it's their changes between members that test them. The runs have a frozen core, and on our test molecules r²SCAN's 2p shifts of Al, Si, P and S were on average 6 to 7% larger than all-electron PySCF's, by up to 0.6 eV, and some metals' were off by as large a share or more. A small shift whose initial- and final-state parts nearly cancel can be off by a larger one. A member with unlike atoms of an element gives the sort that its note names. Unless the quantity names an element, that atom can be of another element from one member to the next, as the one that binds comes first. Outside metals each face has its own zero, its vacuum level, so a change of binding energy between faces includes that of their potentials, and spectra wouldn't show it as it stands. Members can differ in their site and coverage, and their own records have the known errors."], "members": [{"member": "AlN(10-10), with one NH₂ on each top Al and one H on each top N", "note": "2p3/2 of Cl in Cl3Si, bonded to Si; the mean of 1 at 202.11 and 2 at 203.11 in r²SCAN; its sort is unchecked against measurements", "r²SCAN": 202.78, "HSE06": 202.77, "PBEsol": 202.76}, {"member": "Ge(100)-(2×1), with one H on each dimer atom", "note": "2p3/2 of Cl in Cl3Si, bonded to Si; its sort is unchecked against measurements", "r²SCAN": 204.35, "HSE06": 204.31, "PBEsol": 204.28}, {"member": "Ge(100)-(2×1), with one OH and one H on each dimer, and every OH on the same side of the row", "note": "2p3/2 of Cl in Cl3Si, bonded to Si; its sort is unchecked against measurements", "r²SCAN": 205.07, "HSE06": 205.08, "PBEsol": 204.99}, {"member": "Si(100)-(2×1), with one H on each dimer atom", "note": "2p3/2 of Cl in Cl3Si, bonded to Si; its sort is unchecked against measurements", "r²SCAN": 204.49, "HSE06": 204.46, "PBEsol": 204.42}, {"member": "Si₀.₅Ge₀.₅(100)-(2×1), with one H on each dimer atom", "note": "2p3/2 of Cl in Cl3Si, bonded to Si; its sort is unchecked against measurements", "r²SCAN": 204.41, "HSE06": 204.39, "PBEsol": 204.35}, {"member": "hydroxylated anatase TiO₂(001), with 4.7 terminal OH per nm²", "note": "2p3/2 of Cl in Cl3Si, bonded to Si; its sort is unchecked against measurements", "r²SCAN": 205.58, "HSE06": 205.61, "PBEsol": 205.54}, {"member": "hydroxylated monoclinic HfO₂(-111), with 2.3 terminal OH and 2.3 bridging OH per nm²", "note": "2p3/2 of Cl in Cl3Si, bonded to Si, and to Hf of the surface; its sort is unchecked against measurements", "r²SCAN": 204.41, "HSE06": 204.42, "PBEsol": 204.38}, {"member": "hydroxylated monoclinic ZrO₂(-111), with 4.5 bridging OH per nm²", "note": "2p3/2 of Cl in Cl3Si, bonded to Si, and to Zr of the surface; its own record has a doubt; its sort is unchecked against measurements", "r²SCAN": 205.07, "HSE06": 205.08, "PBEsol": 204.99}, {"member": "hydroxylated wurtzite ZnO(10-10), with 3.0 terminal OH, 3.0 bridging OH and 3.0 H₂O per nm²", "note": "2p3/2 of Cl in Cl3Si, bonded to Si; its own record has a doubt; its sort is unchecked against measurements", "r²SCAN": 204.82, "HSE06": 204.89, "PBEsol": 204.7}, {"member": "hydroxylated α-Al₂O₃(0001), with 15.3 bridging OH per nm²", "note": "2p3/2 of Cl in Cl3Si, bonded to Si; its sort is unchecked against measurements", "r²SCAN": 204.63, "HSE06": 204.62, "PBEsol": 204.6}, {"member": "β-Si₃N₄(0001) with 6.0 NH₂ and 6.0 NH per nm²", "note": "2p3/2 of Cl in Cl3Si, bonded to Si; its sort is unchecked against measurements", "r²SCAN": 204.57, "HSE06": 204.57, "PBEsol": 204.52}], "agreement": {"margin": 0.1, "all methods": {"on_each_member's_sign": {"agree": 11, "disagree": 0}, "on_each_pair's_order": {"agree": 46, "disagree": 0, "too_close_to_tell": 9}}, "HSE06 against r²SCAN": {"on_each_member's_sign": {"agree": 11, "disagree": 0}, "on_each_pair's_order": {"agree": 47, "disagree": 0, "too_close_to_tell": 8}, "mean_difference": 0.00182, "mean_absolute_difference_as_percent_of_the_mean_size": 0.0, "mean_absolute_difference_in_changes_between_members_as_percent_of_their_mean_size": 4.7}, "PBEsol against r²SCAN": {"on_each_member's_sign": {"agree": 11, "disagree": 0}, "on_each_pair's_order": {"agree": 46, "disagree": 0, "too_close_to_tell": 9}, "mean_difference": -0.0591, "mean_absolute_difference_as_percent_of_the_mean_size": 0.0, "mean_absolute_difference_in_changes_between_members_as_percent_of_their_mean_size": 4.7}}}, {"quantity": "shift from the substrate's own line, of a surface atom that the species has changed, in eV", "methods_and_checks": ["Plane-wave PAW DFT in VASP 6.6.1, as the difference of total energies with and without a core hole, corrected on a surface for the hole's periodic images. Each functional takes the same structure, which r²SCAN+rVV10 in our DFT code relaxed, mostly from a learned potential's proposal. Each element's binding energies are tied to one measured line, so the functionals' agreement on their size shows little, and it's their changes between members that test them. The runs have a frozen core, and on our test molecules r²SCAN's 2p shifts of Al, Si, P and S were on average 6 to 7% larger than all-electron PySCF's, by up to 0.6 eV, and some metals' were off by as large a share or more. A small shift whose initial- and final-state parts nearly cancel can be off by a larger one. A member with unlike atoms of an element gives the sort that its note names. Unless the quantity names an element, that atom can be of another element from one member to the next, as the one that binds comes first. Outside metals each face has its own zero, its vacuum level, so a change of binding energy between faces includes that of their potentials, and spectra wouldn't show it as it stands. Members can differ in their site and coverage, and their own records have the known errors."], "members": [{"member": "AlN(10-10), with one NH₂ on each top Al and one H on each top N", "note": "1s of surface N bonded to H and Al, and to Si of the species; its sort is unchecked against measurements", "r²SCAN": 0.14, "HSE06": 0.1, "PBEsol": 0.12}, {"member": "Ge(100)-(2×1), with one H on each dimer atom", "note": "3d5/2 of surface Ge bonded to 3 Ge, and to Si of the species; its sort is unchecked against measurements", "r²SCAN": 0.1, "HSE06": 0.13, "PBEsol": 0.09}, {"member": "Si(100)-(2×1), with one H on each dimer atom", "note": "2p3/2 of surface Si bonded to 3 Si, and to Si of the species; its sort is unchecked against measurements", "r²SCAN": 0.21, "HSE06": 0.23, "PBEsol": 0.2}, {"member": "Si₀.₅Ge₀.₅(100)-(2×1), with one H on each dimer atom", "note": "2p3/2 of surface Si bonded to Si and 2 Ge, and to Si of the species; its sort is unchecked against measurements", "r²SCAN": 0.13, "HSE06": 0.16, "PBEsol": 0.12}, {"member": "TiN(111), with a full layer of NH in the places of the next N", "note": "1s of surface N bonded to 3 Ti, and to Si of the species; its sort is unchecked against measurements", "r²SCAN": -0.34, "RPBE": -0.39, "PBEsol": -0.4}, {"member": "hydroxylated anatase TiO₂(001), with 4.7 terminal OH per nm²", "note": "1s of surface O bonded to Ti, and to Si of the species; its sort is unchecked against measurements", "r²SCAN": 1.23, "HSE06": 1.17, "PBEsol": 1.22}, {"member": "hydroxylated monoclinic HfO₂(-111), with 2.3 terminal OH and 2.3 bridging OH per nm²", "note": "4f7/2 of surface Hf bonded to 6 O, and to Cl of the species; its sort is unchecked against measurements", "r²SCAN": 0.25, "HSE06": 0.27, "PBEsol": 0.22}, {"member": "hydroxylated monoclinic ZrO₂(-111), with 4.5 bridging OH per nm²", "note": "3d5/2 of surface Zr bonded to 6 O, and to Cl of the species; its own record has a doubt; its sort is unchecked against measurements", "r²SCAN": -0.01, "HSE06": -0.01, "PBEsol": -0.01}, {"member": "hydroxylated wurtzite ZnO(10-10), with 3.0 terminal OH, 3.0 bridging OH and 3.0 H₂O per nm²", "note": "1s of surface O bonded to Zn, and to Si of the species; its own record has a doubt; its sort is unchecked against measurements", "r²SCAN": 0.81, "HSE06": 0.83, "PBEsol": 0.73}, {"member": "hydroxylated α-Al₂O₃(0001), with 15.3 bridging OH per nm²", "note": "1s of surface O bonded to Al, and to Si of the species; its sort is unchecked against measurements", "r²SCAN": 1.29, "HSE06": 1.28, "PBEsol": 1.24}, {"member": "β-Si₃N₄(0001) with 6.0 NH₂ and 6.0 NH per nm²", "note": "1s of surface N bonded to H and Si, and to Si of the species; its sort is unchecked against measurements", "r²SCAN": 1.26, "HSE06": 1.27, "PBEsol": 1.2}], "agreement": {"margin": 0.1, "all methods": {"on_each_member's_sign": {"agree": 8, "disagree": 0, "too_close_to_tell": 3}, "on_each_pair's_order": {"agree": 42, "disagree": 0, "too_close_to_tell": 13}}, "PBEsol against r²SCAN": {"on_each_member's_sign": {"agree": 9, "disagree": 0, "too_close_to_tell": 2}, "on_each_pair's_order": {"agree": 43, "disagree": 0, "too_close_to_tell": 12}, "mean_difference": -0.0309, "mean_absolute_difference_as_percent_of_the_mean_size": 5.9, "mean_absolute_difference_in_changes_between_members_as_percent_of_their_mean_size": 4.7}, "HSE06 against r²SCAN": {"on_each_member's_sign": {"agree": 7, "disagree": 0, "too_close_to_tell": 3}, "on_each_pair's_order": {"agree": 35, "disagree": 0, "too_close_to_tell": 10}, "mean_difference": 0.002, "mean_absolute_difference_as_percent_of_the_mean_size": 4.4, "mean_absolute_difference_in_changes_between_members_as_percent_of_their_mean_size": 5.6}}}]}